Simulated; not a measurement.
{"material": "amorphous SiO₂/largely crystalline HfO₂ with an oxide layer of 50% Dy and 50% Pr", "family": "dipole layers between amorphous silica and largely crystalline hafnia", "design": {"dopant": "Pr", "codopant": "Dy", "share": 50}, "added_cations_1e14_per_cm2": {"Dy": 3.63, "Pr": 3.63}, "method": "Learned potentials made this structure. NEP89 quenched the two films, and PET-MAD relaxed them, and then, with every mass set to 25 u, melted the middle of the stack at 5000 K, held it at 3200 K for 4.5 ps, cooled it to 1400 K in 9 ps and then to 100 K, and relaxed it. r²SCAN in our DFT code at 500 eV (PAW, Γ point, dipole correction) then relaxed it for up to 12 steps, towards 0.12 eV/Å. Atoms tagged 0 stayed where the potentials put them, and those tagged 2 moved as one body. The undoped stacks' and crystalline oxides' values were calculated beforehand in our DFT code, with the same PAW files. A threshold shift is the vacuum step of a blank, which is the same stack with a layer of HfO₂, less this stack's. The learned potential is poor for open 4f shells, so it melted Y in place of Dy, and only the DFT relaxation tells the two apart. There Dy is trivalent, with its 4f electrons held in the core, so their levels are left out of the gap. The learned potential is poor for open 4f shells, so it melted La in place of Pr, and only the DFT relaxation tells the two apart. There Pr is trivalent, with its 4f electrons held in the core, so their levels are left out of the gap.", "check_against_measurements": "This method missed its check: for six elements, differences between mean shifts were 0.32 V off, where 0.25 was allowed and predicting no change gives 0.44. That supports a large change's direction, and not its size. The other quantities are unchecked. Measured with Dy alone, in other stacks: about −0.25 V from a 1 nm cap, of which an unknown share reached the interface (Van Elshocht et al., Journal of Vacuum Science and Technology B 27, 209, 2009). No measured shift was compared for Pr.", "limits": "There is no silicon channel, gate metal or fixed charge, and the layer was put at the interface by hand. The potentials have no explicit long-range electrostatics. PET-MAD's energies favour large dipoles more than r²SCAN's do, so it probably exaggerates differences between layers. The slab's free faces can set its gap. The melt's height is fixed by an assumed volume for each oxide, which the added thickness mostly repeats.", "note": "This is one small glass. Its step scatters from glass to glass by 0.6 to 1.2 V, depending on the layer, so only the mean of many is a prediction. A state's shares are as our DFT code divides it among the atoms, and another division would give other shares.", "caution": "Some of these results are doubtful; see the notes after them.", "zero_of_the_shifts": "The blank only adds HfO₂ to HfO₂, which should shift nothing, yet its vacuum step lies 0.26 ± 0.05 V from that of the stack with no layer, for an unknown cause. So the zero of these shifts is unsure by about that much, and those from the blank were mostly more negative than the measured ones.", "threshold_shift_of_all_cells_V": {"mean": -0.549, "standard_error": 0.068, "cells": 128, "mean_from_the_stack_with_no_layer": -0.284}, "r2SCAN": {"vacuum_step_hafnia_less_silica_eV": -0.31, "slab_gap_eV": 3.887, "highest_filled_state_shares": {"O": 0.94, "Si": 0.0, "Hf": 0.05, "Pr": 0.0, "Dy": 0.0}, "lowest_empty_state_shares": {"O": 0.63, "Si": 0.18, "Hf": 0.05, "Pr": 0.12, "Dy": 0.02}, "threshold_shift_V": -1.249, "largest_force_left_eV_per_angstrom": 0.105, "dopants": {"Dy": {"effective_coordination_number": 4.83, "oxygen_bond_angstrom": 2.241, "share_of_its_oxygens_on_Si": 0.26, "share_of_its_oxygens_on_Hf": 0.68}, "Pr": {"effective_coordination_number": 5.35, "oxygen_bond_angstrom": 2.426, "share_of_its_oxygens_on_Si": 0.26, "share_of_its_oxygens_on_Hf": 0.68}}, "Si_O_Si_bridges": 44, "oxygens_on_one_Si": 8, "O_O_bonds": 0}, "structure_from_the_learned_potentials": {"cell_angstrom": [10.5, 10.5, 29.0], "elements": "O O Si O O O O Si Si O O Si O O O Si O O Si Si Si O O Si O O O Si O O Si Si O O O O O Si Si O O O Si Si O O Si O O Si O O O O O O O O O Si O Si Si O O O O Si Si O O Si O Hf O Hf O Hf Hf O O Hf Hf O O O O Hf O O O O O O O Hf O Hf O Hf O Hf O O Hf O O Hf O O O Hf O Hf O O O O O Hf O O O Hf O O O O Hf Hf O Hf Hf Hf O O O Hf O O O O O Hf Pr Dy O O O O O Pr Pr Dy Dy O Dy O O Pr O O O O", "tags": "01110100010100111001001000001100110001001010111011101010000110101111011111221112112122221122211211111212211122222222111112111212122112122221122211111111111111111111", "positions_angstrom": [[2.293, 9.936, 7.039], [7.822, 0.571, 9.793], [6.825, 7.713, 11.824], [2.974, 6.443, 13.453], [10.026, 10.475, 7.244], [10.419, 5.931, 11.931], [7.614, 9.796, 5.935], [3.198, 8.731, 6.444], [0.568, 2.601, 8.512], [6.217, 0.746, 13.346], [9.346, 1.275, 5.147], [5.29, 1.289, 12.133], [1.461, 1.271, 8.52], [9.196, 4.045, 5.279], [8.881, 2.342, 14.44], [6.837, 6.022, 9.563], [7.764, 6.48, 12.506], [6.15, 9.936, 8.091], [1.002, 10.329, 7.938], [9.544, 2.821, 13.049], [3.392, 6.002, 7.321], [3.493, 7.612, 7.597], [8.774, 4.168, 12.574], [0.441, 7.893, 5.644], [5.853, 1.203, 6.129], [0.282, 7.858, 7.286], [1.754, 5.787, 7.387], [6.083, 5.442, 6.586], [5.787, 5.035, 10.272], [5.37, 0.429, 10.68], [0.398, 6.431, 8.096], [9.341, 2.633, 6.068], [6.792, 7.501, 10.205], [3.654, 3.594, 10.641], [2.081, 8.043, 5.372], [0.166, 2.857, 6.97], [4.703, 9.292, 5.963], [2.824, 4.49, 9.592], [6.062, 10.117, 6.474], [10.09, 9.16, 5.063], [4.771, 4.824, 12.648], [6.029, 2.026, 8.59], [4.568, 6.372, 13.249], [9.2, 10.286, 5.839], [1.154, 9.381, 9.258], [1.426, 3.806, 9.159], [0.996, 9.657, 10.839], [9.614, 5.577, 7.5], [9.965, 10.252, 10.907], [5.106, 4.013, 11.275], [9.844, 2.253, 9.542], [6.267, 6.156, 8.029], [5.285, 7.463, 12.297], [4.55, 5.86, 6.12], [5.341, 6.35, 14.65], [10.116, 6.56, 5.132], [7.469, 5.895, 5.813], [5.995, 3.833, 6.59], [8.076, 2.392, 7.048], [6.275, 0.567, 9.321], [7.545, 9.024, 12.249], [9.087, 5.544, 5.924], [9.167, 1.103, 10.46], [3.85, 4.76, 8.29], [1.189, 8.138, 11.549], [2.348, 5.803, 10.517], [8.294, 5.431, 10.152], [1.01, 6.64, 10.95], [6.465, 2.39, 7.072], [8.898, 1.742, 11.943], [0.166, 6.748, 9.601], [8.825, 5.507, 11.71], [6.604, 6.778, 19.744], [8.09, 0.328, 19.796], [4.637, 0.374, 21.928], [8.129, 1.636, 23.506], [1.192, 9.922, 18.013], [8.897, 3.268, 16.394], [1.182, 5.368, 19.807], [6.375, 2.787, 23.935], [7.441, 1.814, 16.848], [6.228, 8.378, 18.579], [9.876, 4.222, 22.404], [6.868, 4.282, 16.156], [4.637, 5.624, 21.922], [9.882, 0.346, 23.881], [1.126, 0.379, 21.923], [4.631, 6.884, 23.504], [2.854, 9.651, 20.166], [1.145, 4.736, 17.93], [9.885, 8.037, 23.933], [8.133, 8.352, 22.12], [4.634, 8.351, 22.115], [6.274, 9.633, 20.282], [6.373, 4.278, 20.208], [4.63, 1.636, 23.506], [2.596, 1.624, 19.264], [4.828, 5.596, 19.833], [4.674, 1.852, 17.601], [6.291, 3.131, 18.053], [6.314, 7.301, 16.898], [1.127, 1.637, 23.505], [2.998, 9.648, 14.415], [1.126, 3.103, 22.114], [1.129, 6.887, 23.5], [4.204, 7.186, 18.735], [9.722, 1.309, 19.105], [2.069, 0.662, 13.643], [6.386, 0.346, 23.878], [4.629, 3.098, 22.112], [2.879, 5.594, 23.866], [9.882, 9.474, 22.407], [8.125, 5.63, 21.923], [2.878, 4.217, 22.401], [8.127, 3.102, 22.116], [1.121, 5.627, 21.92], [4.818, 4.594, 18.099], [2.977, 4.661, 20.269], [4.592, 9.686, 18.032], [0.136, 6.458, 17.153], [7.822, 9.612, 18.201], [2.88, 8.034, 23.932], [0.063, 2.265, 16.717], [4.468, 0.694, 19.428], [1.283, 7.202, 19.101], [6.38, 5.594, 23.88], [9.936, 4.518, 20.349], [6.38, 8.036, 23.937], [2.623, 8.524, 18.404], [6.385, 9.469, 22.409], [8.137, 0.379, 21.925], [0.916, 0.436, 19.751], [8.188, 5.365, 19.71], [6.378, 4.221, 22.406], [2.965, 4.49, 15.814], [9.877, 2.788, 23.933], [2.88, 0.345, 23.874], [8.131, 6.884, 23.508], [2.878, 2.786, 23.932], [6.386, 1.608, 19.517], [9.841, 9.674, 20.369], [1.132, 8.354, 22.11], [9.876, 5.595, 23.876], [2.883, 9.47, 22.407], [5.785, 0.498, 15.753], [8.42, 0.002, 13.416], [0.231, 10.266, 14.135], [5.96, 2.724, 11.625], [2.31, 7.405, 16.633], [7.725, 9.988, 15.345], [9.538, 5.215, 15.93], [1.444, 8.084, 14.397], [9.635, 10.368, 16.667], [4.201, 6.091, 16.564], [7.446, 6.168, 15.478], [0.646, 2.797, 13.012], [2.253, 2.817, 17.144], [9.226, 6.552, 18.502], [2.487, 1.953, 15.127], [2.649, 3.843, 13.734], [8.207, 3.913, 18.327], [1.934, 0.101, 11.67], [10.147, 7.998, 15.997], [3.834, 1.653, 12.768]]}, "structure_after_r2SCAN": {"cell_angstrom": [10.5, 10.5, 29.0], "elements": "O O Si O O O O Si Si O O Si O O O Si O O Si Si Si O O Si O O O Si O O Si Si O O O O O Si Si O O O Si Si O O Si O O Si O O O O O O O O O Si O Si Si O O O O Si Si O O Si O Hf O Hf O Hf Hf O O Hf Hf O O O O Hf O O O O O O O Hf O Hf O Hf O Hf O O Hf O O Hf O O O Hf O Hf O O O O O Hf O O O Hf O O O O Hf Hf O Hf Hf Hf O O O Hf O O O O O Hf Pr Dy O O O O O Pr Pr Dy Dy O Dy O O Pr O O O O", "tags": "01110100010100111001001000001100110001001010111011101010000110101111011111221112112122221122211211111212211122222222111112111212122112122221122211111111111111111111", "positions_angstrom": [[2.293, 9.936, 7.039], [7.817, 0.55, 9.744], [6.795, 7.687, 11.785], [2.915, 6.347, 13.355], [10.026, 10.475, 7.244], [10.419, 5.89, 11.914], [7.614, 9.796, 5.935], [3.198, 8.731, 6.444], [0.568, 2.601, 8.512], [6.137, 0.636, 13.338], [9.346, 1.275, 5.147], [5.254, 1.227, 12.121], [1.461, 1.271, 8.52], [9.196, 4.045, 5.279], [8.826, 2.227, 14.34], [6.851, 5.973, 9.549], [7.765, 6.477, 12.474], [6.15, 9.936, 8.091], [1.002, 10.329, 7.938], [9.496, 2.776, 12.984], [3.392, 6.002, 7.321], [3.493, 7.612, 7.597], [8.737, 4.149, 12.56], [0.441, 7.893, 5.644], [5.853, 1.203, 6.129], [0.282, 7.858, 7.286], [1.754, 5.787, 7.387], [6.083, 5.442, 6.586], [5.841, 4.92, 10.215], [5.345, 0.388, 10.655], [0.398, 6.431, 8.096], [9.341, 2.633, 6.068], [6.754, 7.443, 10.177], [3.668, 3.52, 10.576], [2.081, 8.043, 5.372], [0.166, 2.857, 6.97], [4.703, 9.292, 5.963], [2.829, 4.464, 9.585], [6.062, 10.117, 6.474], [10.09, 9.16, 5.063], [4.738, 4.76, 12.56], [6.029, 2.026, 8.59], [4.518, 6.296, 13.174], [9.2, 10.286, 5.839], [1.169, 9.356, 9.233], [1.42, 3.808, 9.15], [0.985, 9.619, 10.812], [9.614, 5.577, 7.5], [9.96, 10.223, 10.849], [5.121, 3.93, 11.22], [9.833, 2.24, 9.512], [6.267, 6.156, 8.029], [5.258, 7.407, 12.259], [4.55, 5.86, 6.12], [5.302, 6.239, 14.565], [10.116, 6.56, 5.132], [7.469, 5.895, 5.813], [5.995, 3.833, 6.59], [8.076, 2.392, 7.048], [6.264, 0.559, 9.317], [7.498, 9.028, 12.128], [9.087, 5.544, 5.924], [9.156, 1.074, 10.416], [3.85, 4.76, 8.29], [1.18, 8.112, 11.548], [2.367, 5.771, 10.515], [8.322, 5.415, 10.127], [1.028, 6.605, 10.96], [6.465, 2.39, 7.072], [8.861, 1.711, 11.879], [0.195, 6.735, 9.603], [8.819, 5.484, 11.694], [6.54, 6.468, 19.607], [8.011, 0.048, 19.678], [4.564, 0.08, 21.802], [8.056, 1.342, 23.381], [1.132, 9.634, 17.883], [8.844, 3.034, 16.313], [1.11, 5.078, 19.687], [6.302, 2.493, 23.81], [7.327, 1.601, 16.659], [6.16, 8.098, 18.491], [9.802, 3.928, 22.279], [6.78, 4.143, 16.111], [4.564, 5.33, 21.796], [9.809, 0.052, 23.755], [1.053, 0.085, 21.798], [4.558, 6.59, 23.378], [2.778, 9.373, 20.038], [1.075, 4.471, 17.796], [9.812, 7.743, 23.808], [8.06, 8.058, 21.995], [4.561, 8.057, 21.99], [6.223, 9.338, 20.171], [6.292, 3.984, 20.084], [4.557, 1.342, 23.381], [2.512, 1.351, 19.148], [4.759, 5.304, 19.717], [4.577, 1.58, 17.457], [6.197, 2.862, 17.899], [6.283, 7.091, 16.792], [1.054, 1.343, 23.38], [3.032, 9.573, 14.387], [1.053, 2.809, 21.988], [1.056, 6.593, 23.375], [4.157, 6.921, 18.637], [9.639, 0.982, 18.93], [2.027, 0.523, 13.606], [6.313, 0.052, 23.753], [4.556, 2.804, 21.986], [2.806, 5.3, 23.74], [9.809, 9.18, 22.282], [8.052, 5.336, 21.798], [2.805, 3.923, 22.276], [8.054, 2.808, 21.99], [1.048, 5.333, 21.795], [4.712, 4.315, 17.986], [2.898, 4.373, 20.143], [4.531, 9.419, 17.904], [0.074, 6.201, 17.046], [7.748, 9.348, 18.077], [2.806, 7.74, 23.806], [-0.013, 1.998, 16.602], [4.375, 0.429, 19.297], [1.236, 6.907, 18.961], [6.307, 5.3, 23.754], [9.868, 4.224, 20.221], [6.306, 7.742, 23.812], [2.572, 8.251, 18.282], [6.312, 9.175, 22.284], [8.064, 0.085, 21.799], [0.849, 0.142, 19.622], [8.115, 5.057, 19.592], [6.305, 3.927, 22.28], [2.939, 4.314, 15.711], [9.804, 2.494, 23.808], [2.806, 0.051, 23.748], [8.058, 6.59, 23.382], [2.805, 2.492, 23.806], [6.3, 1.312, 19.361], [9.77, 9.389, 20.24], [1.059, 8.06, 21.984], [9.803, 5.301, 23.75], [2.81, 9.176, 22.281], [5.685, 0.15, 15.684], [8.39, -0.06, 13.378], [0.221, 10.111, 14.067], [5.96, 2.647, 11.623], [2.315, 7.189, 16.498], [7.707, 9.723, 15.215], [9.481, 4.966, 15.825], [1.453, 7.969, 14.393], [9.565, 10.119, 16.62], [4.199, 5.86, 16.469], [7.416, 5.984, 15.376], [0.594, 2.782, 12.935], [2.2, 2.624, 17.026], [9.147, 6.244, 18.37], [2.404, 1.842, 15.013], [2.659, 3.701, 13.607], [8.133, 3.586, 18.235], [1.936, 0.081, 11.6], [10.126, 7.753, 15.891], [3.792, 1.621, 12.706]]}, "notes_on_the_results": {"known_limit": "Where our DFT code holds a lanthanide's 4f shell in the core, it uses pslibrary's PAW files with an added f projector. That projector was set by agreement with VASP, so a repeat in VASP isn't wholly independent. "}, "run_times": ["melt and quench of 2 cells with the learned potential PET-MAD, 64 runs (164 atoms): 3,172 to 6,674 s each on 4 vCPUs (AMD EPYC, Intel Xeon).", "r²SCAN relaxation in our DFT code, 128 runs (164 atoms): 151 to 1,107 s each on 16 vCPUs (AMD EPYC, Intel Xeon).", "HSE06 single point in our DFT code, 4 runs (164 atoms): 592 to 872 s each on 16 vCPUs (AMD EPYC, Intel Xeon)."]}